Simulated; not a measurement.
{"formula": "FeBr2", "space_group": "P-3m1", "property": "relaxed structure and ground state", "method": {"name": "LDA", "program": "dft", "in_general": "The crystal is relaxed with density functional theory in a plane-wave PAW code, using LDA, the local density approximation, with spin. DFT starts from a learned potential's guess (PET-MAD or PET-OMat) where that lies near the starting structure, and from the starting structure too where the guess goes far. A few collinear magnetic orders are tried wherever a moment survives, and the relaxation keeps the starting symmetry unless such an order lowers it. All this is at 0 K, for perfectly ordered crystals, without zero-point energy, spin–orbit coupling, a Hubbard U or long-range dispersion forces.", "caveats": ["The ground state's runs didn't search the filling of the open d or f shell, so a state of lower energy, perhaps with a gap, may have been missed.", "Its PAW files were made for PBE, and in tests two programs' LDA formation energies typically differed by 0.01 eV per atom, and by 0.02 in oxides."]}, "caution": "Some of these results are doubtful; see the notes after them.", "structure": {"cell": {"a": 3.562, "c": 6.015}, "sites": [["Fe", "1a", 0, 0, 0], ["Br", "2d", "1/3", "2/3", 0.2469]], "relaxed_in": "LDA", "starting_structure": "a measured one from the Crystallography Open Database", "before_relaxation": {"space_group": "P-3m1", "cell": {"a": 3.776, "c": 6.227}, "sites": [["Fe", "1a", 0, 0, 0], ["Br", "2d", "1/3", "2/3", 0.2381]]}}, "values": {"volume_Å3_per_atom": 22.03, "density_g_per_cm3": 5.42, "formation_energy_eV_per_atom": -0.271, "band_gap_eV": 0.0, "magnetic_order": "antiferromagnetic", "net_spin_moment_μB_per_formula_unit": 0.0, "largest_atomic_spin_moment_μB": 3.35}, "measured": ["Measured at an unlisted temperature: a = 3.776 Å and c = 6.227 Å (Zeitschrift für Kristallographie - New Crystal Structures 216, 510, 2001; COD 8101148). The relaxed volume is 14.0% smaller. In the measured cell, the relaxed fractional coordinates put every atom within 0.06 Å of its measured place."], "notes_on_the_results": {"notes": ["Relaxed FeBr₂: space group P-3m1, 3 atoms in the primitive cell, 22.03 Å³ per atom, 5.42 g/cm³", "Neighbours: Fe has 6 Br at 2.54 Å [FeBr₆ octahedron]. Br has 3 Fe at 2.54 Å. The shortest Fe–Fe distance is 3.56 Å.", "The strongest bonds, judged by their lengths, form layers, and the shortest contact between those is Br–Br at 3.67 Å.", "DFT ends in this structure both from the starting structure and from a learned potential's guess.", "Formation energy: −0.271 eV per atom, from hcp Fe (space group P6_3/mmc; LDA puts this form 160 meV per atom lower than bcc Fe) and solid Br₂ (space group Cmce).", "Magnetism: antiferromagnetic, with no net moment. Spins are parallel out to 3.56 Å, and opposed in all of the Fe–Fe pairs at 6.01 Å and in none at 6.17 Å. The spins form alternating (001) layers, 6.0 Å apart. The moments within atomic spheres, whose radii are about 0.4 of each atom's shortest bond and so grow with it, are Fe ±3.35, Br ±0.17 μB.", "This is the lowest state found from 12 collinear starts. On the structure relaxed from parallel spins, rougher runs with fewer k-points give the states these energies in meV per Fe, by the share of Fe–Fe pairs that are opposed: this order (none at 3.56 Å, all at 6.11 Å and none at 6.17 Å), −14.5; none at 3.56 Å, half at 6.11 Å and none at 6.17 Å, −7.4; parallel, 0; 2/3 at 3.56 Å, none at 6.11 Å and 1/3 at 6.17 Å, +90. With each relaxed and with the full k-points, this state lies 14.8 meV per Fe below parallel spins. The list leaves out further states, from +91 up.", "The Fe ions lie on a symmetry axis with their d level partly filled. Uniform strains that split it led to no clearly lower state, but no run started from a Jahn–Teller distortion that alternates from ion to ion. So LDA could have missed a gap that needs such a distortion, or an order of the orbitals or charges.", "Band gap (LDA): none, so it is a metal. The density of states at the Fermi level, averaged over about 0.1 eV, is 0.64 per eV per atom."]}, "run_times": {"this_calculation": ["LDA single point, 18 runs: from 1 s (3 atoms, 320 k-points, light settings) to 18 s (6 atoms, 96 k-points, spin-polarised, light settings) on 4 vCPUs, summing to 1.7 min.", "LDA relaxation, 6 runs (3 atoms): from 2 s (384 k-points, 2 steps) to 27 s (576 k-points, spin-polarised, 10 steps) on 4 vCPUs, summing to 86 s.", "LDA relaxation, 2 runs (spin-polarised): 11 s (3 atoms, 3,600 k-points, 4 steps) and 18 s (6 atoms, 784 k-points, 10 steps) on 16 vCPUs (AMD EPYC).", "LDA single point with band energies (6 atoms, 784 k-points, bands at 182 k-points, spin-polarised): 5 s on 16 vCPUs (AMD EPYC).", "Together these used 22 vCPU-minutes."]}}